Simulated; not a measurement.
{"conductor": "Al3Lu (L12)", "fault": "Lu-rich antiphase boundary on (1 0 1), with the vector 1/2[1 -1 0]", "series": ["Planar faults in Al3Lu (L12)"], "method_of_the_energies": "Plane-wave PAW DFT in our DFT code, at 0 K, without vibrations or spin–orbit coupling. The periodic cell has 52 atoms, and two faults about 19 Å apart, which an inversion makes alike. r²SCAN relaxed its atoms (to 0.015 eV/Å, on a coarser mesh, and without the program's test for saddles) and its third vector. The energies are single points on a mesh of 496 k-points in the whole zone, in 2 layers along the normal, with a Gaussian smearing of 0.15 eV extrapolated to none, and with the search for lower electronic states on. Those in PBEsol and RPBE are on r²SCAN's structures, scaled evenly to each method's own bulk volume. The plane waves fade out smoothly around 450 eV in r²SCAN, 450 eV in PBEsol and 450 eV in RPBE. The fault's energy is the excess over the perfect crystal, on the same k-points in the plane, so that much of their error cancels. This fault is off the crystal's composition, so its energy depends on the chemical potential of Al. It's given at that of elemental Al, the highest possible, at which the compound needn't be stable. It falls by 1.31 J/m² for each eV by which that potential is lower.", "method_of_the_resistance": "Landauer transmission at zero bias between two semi-infinite perfect crystals, from plane-wave PAW DFT in our DFT code, in r²SCAN, PBEsol and LAK (the meta-GGA of Lebeda, Aschebrock and Kümmel), all on one structure. The junction's potential comes from a slab of 68 atoms, with about 15 Å or more of each crystal, k-points that span 38 Å or more, a Gaussian smearing of 0.1 eV and no search for lower electronic states. The program then solved that slab again with Fermi–Dirac occupations at 300 K, on k-points that it chose for an error of 2% in the resistance (192 inequivalent ones in r²SCAN, where the table of runs counts the first run's). Each crystal's potential comes from a bulk run of its own. The plane waves fade out smoothly around 300 eV in r²SCAN, 300 eV in PBEsol and 570 eV in LAK. The conductance per area, G, is averaged over the electrons' energies at 300 K, with the atoms at rest, and is summed over 1,056 inequivalent k-points in r²SCAN, which the program refined. With G₁ and G₂ the perfect crystals' ballistic conductances, the specific resistance is 1/G − (1/G₁ + 1/G₂)/2, a formula that takes the arriving electrons' directions to be randomised. 1 fΩ m² is 10⁻¹⁵ Ω m². The junction is one fault of the periodic cell, cut midway to the next on each side, and not relaxed again.", "structure_found_by": "The crystal above a plane was moved by the vector, which has a part along the normal, so that atomic layers are missing or doubled there. The plane's place was chosen to leave it Lu-rich. r²SCAN relaxed that from a shaken start, in its smallest repeat. So it's the sharp fault, with no search for a wider or rebuilt one.", "tests": "For four faults in Cu, Ru and NiAl, a cell about 1.5 times as long, on finer meshes, changed the energy by under 1% and the resistance by under 3%. On 15 ordered grain boundaries in 11 conductors, 25 Å of each crystal in the slab changed the resistance by at most 0.5%. As a second code, SIESTA with TBtrans repeated 21 of our smaller general boundaries and faults in PBEsol, on the same structures and by the same formula. Of those, 9 had guests, and all were drawn at random. Our DFT code's whole resistance differed from SIESTA's by a median 0.9%, and by at most 19%.", "lab_check": "We found no usable measurement of the resistance of a boundary or fault in such a compound. On elemental metals' clean boundaries this method missed its lab check, as in earlier studies, since real polycrystals resisted up to several times as much. These energies haven't been compared with measurements.", "geometry": {"r²SCAN_lattice_constants_A": [4.16, 4.16, 4.16], "further_slide_as_it_relaxed_A": 0.2, "Al_atoms_beyond_the_formula's_per_nm2": -8.2}, "energy_at_the_chemical_potential_of_elemental_Al_J_m2": {"r²SCAN": 0.98, "PBEsol": 0.93, "RPBE": 0.77}, "resistance": {"r²SCAN": {"specific_resistance_fOhm_m2": 1.39, "conductance_per_fOhm_m2": 0.3175, "perfect_crystal's_ballistic_conductance_per_fOhm_m2": 0.57, "percent_of_channels_reflected": 44.3, "program's_estimate_of_the_k_sum's_error_in_the_conductance_percent": 1.2}, "PBEsol": {"specific_resistance_fOhm_m2": 1.44, "conductance_per_fOhm_m2": 0.322, "perfect_crystal's_ballistic_conductance_per_fOhm_m2": 0.601, "percent_of_channels_reflected": 46.4, "program's_estimate_of_the_k_sum's_error_in_the_conductance_percent": 1.2}, "LAK": {"specific_resistance_fOhm_m2": 1.35, "conductance_per_fOhm_m2": 0.3216, "perfect_crystal's_ballistic_conductance_per_fOhm_m2": 0.567, "percent_of_channels_reflected": 43.3, "program's_estimate_of_the_k_sum's_error_in_the_conductance_percent": 1.3}}, "its_range_across_methods_as_percent_of_their_mean": 6.9, "resistivity_that_one_such_fault_across_a_line_every_10_nm_would_add_uOhm_cm": {"r²SCAN": 13.9, "PBEsol": 14.4, "LAK": 13.5}, "copper_by_the_same_methods": {"of": "the mean of six asymmetric high-angle grain boundaries", "specific_resistance_fOhm_m2": {"r²SCAN": 0.185, "PBEsol": 0.184, "LAK": 0.19}, "this_one's_over_that": {"r²SCAN": 7.5, "PBEsol": 7.8, "LAK": 7.1}}, "the_fault": {"about": "In r²SCAN, against the perfect crystal with as many atoms, so that the excess volume and the changes in pairs include the change of composition. An atom is disturbed if its dozen or so nearest neighbours lie, as a root mean square, over 0.29 Å from their places on either side, where one of the wrong element counts as missing.", "repeat's_area_A2": 24.5, "excess_volume_A3_per_A2": 0.32, "disturbed_atoms_per_nm2": 24.5, "thickness_of_their_layer_A": 4.5, "change_in_pairs_within_3.55_A_per_nm2": {"Al–Al": -16.3, "Al–Lu": 8.2, "Lu–Lu": 8.2}, "shortest_distances_A": {"Al–Al": {"here": 2.87, "in_the_bulk": 2.94}, "Al–Lu": {"here": 2.89, "in_the_bulk": 2.94}, "Lu–Lu": {"here": 3.17, "in_the_bulk": 4.16}}, "roomiest_hole's_distance_to_its_atoms_A": {"here": 2.1, "in_the_bulk": 2.08}}, "structure": {"repeat_in_the_plane_A": [[4.1599, 0.0, 0.0], [0.0, 5.883, 0.0]], "lower_crystal": {"fills_the_heights_below_A": -0.735, "vectors_A": [[-4.1599, 0.0, 0.0], [0.0, -5.883, 0.0], [0.0, 2.9415, 2.9415]], "atoms_A": [["Lu", 0.0, 2.942, -2.942], ["Al", -2.08, 1.471, -1.471], ["Al", -2.08, 4.412, -1.471], ["Al", 0.0, 2.942, 0.0]]}, "atoms_between_A": [["Al", 0.0, 2.942, 0.0], ["Lu", 0.0, 0.0, 0.0], ["Al", 2.08, 4.421, 1.48], ["Al", 2.08, 1.469, 1.48], ["Lu", 0.0, 2.951, 2.943], ["Al", 0.0, 0.009, 2.952], ["Al", 2.08, 1.47, 4.421], ["Al", 2.08, 4.415, 4.429], ["Al", 0.0, 2.951, 5.892], ["Lu", 0.0, 0.008, 5.913], ["Al", 2.08, 1.417, 7.394], ["Al", 2.08, 4.431, 7.46], ["Lu", 0.0, 2.864, 8.778], ["Al", 0.0, 5.815, 9.012], ["Al", 2.08, 1.384, 10.432], ["Lu", 2.08, 4.335, 10.665], ["Al", 0.0, 2.769, 11.984], ["Al", 0.001, 5.782, 12.049], ["Lu", 2.081, 1.308, 13.531], ["Al", 2.081, 4.248, 13.552], ["Al", 0.001, 2.783, 15.014], ["Al", 0.0, 5.729, 15.022], ["Al", 2.081, 1.305, 16.491], ["Lu", 2.081, 4.246, 16.501], ["Al", 0.001, 2.774, 17.963], ["Al", 0.001, 5.726, 17.964], ["Al", 2.081, 4.251, 19.444], ["Lu", 2.081, 1.309, 19.444]], "upper_crystal": {"fills_the_heights_above_A": 20.179, "vectors_A": [[-4.1599, 0.0, 0.0], [0.0, -5.883, 0.0], [0.0, 2.9415, 2.9415]], "atoms_A": [["Lu", 2.081, -1.632, 16.502], ["Al", 0.001, -3.103, 17.973], ["Al", 0.001, -0.162, 17.973], ["Al", 2.081, -1.632, 19.444]]}}, "run_times": ["r²SCAN relaxation of the bulk, in our DFT code (4 atoms): 10 s on one H100.", "r²SCAN relaxation of the faulted cell, in our DFT code (52 atoms): 280 s on 16 vCPUs (Intel Xeon).", "r²SCAN single points of the grains' perfect crystals, in our DFT code, 2 runs (4 atoms): 15 to 156 s each on 16 vCPUs (Intel Xeon, Intel Xeon 6975P-C).", "r²SCAN single point of the bicrystal, in our DFT code (52 atoms): 582 s on 32 vCPUs (AMD EPYC 9755).", "PBEsol relaxation of the bulk, in our DFT code, 2 runs (1 to 4 atoms): 5 to 11 s each on 16 vCPUs (AMD EPYC, Intel Xeon).", "PBEsol single point of the bicrystal, in our DFT code (52 atoms): 301 s on 32 vCPUs (AMD EPYC).", "PBEsol single points of the grains' perfect crystals, in our DFT code (4 atoms): 86 s on 16 vCPUs (Intel Xeon).", "RPBE relaxation of the bulk, in our DFT code, 2 runs (1 to 4 atoms): 6 to 8 s each on 16 vCPUs (AMD EPYC).", "RPBE single point of the bicrystal, in our DFT code (52 atoms): 526 s on 32 vCPUs (Intel Xeon).", "RPBE single points of the grains' perfect crystals, in our DFT code (4 atoms): 111 s on 16 vCPUs (Intel Xeon).", "r²SCAN relaxation of the bulk, in our DFT code (1 atoms): 5 s on 16 vCPUs (AMD EPYC).", "r²SCAN single point of elemental Al, in our DFT code (1 atoms): 7 s on one H200.", "PBEsol single point of elemental Al, in our DFT code (1 atoms): 6 s on 16 vCPUs (AMD EPYC).", "RPBE single point of elemental Al, in our DFT code (1 atoms): 6 s on 16 vCPUs (AMD EPYC).", "r²SCAN transmission in our DFT code (68 atoms): 882 s on 32 vCPUs (Intel Xeon).", "PBEsol transmission in our DFT code (68 atoms): 669 s on 32 vCPUs (AMD EPYC).", "LAK transmission in our DFT code (68 atoms): 5,406 s on 32 vCPUs (AMD EPYC 9755)."]}